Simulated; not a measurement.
{"formula": "La2Co2PdP4", "space_group": "P-4m2", "property": "orbital make-up of the electronic states", "method": {"name": "r²SCAN, with Löwdin's projections of the states", "program": "our DFT code", "known_error": "In our tests on 61 crystals, our DFT code and VASP agreed within 0.05 eV on a centre and 1 point on a share nine times in ten, but another choice of orbitals often changes a share by 10 to 60% of itself, and typically moves a centre by 0.1 eV, or by 0.3 for an early metal's d and 0.7 for a metal's p."}, "notes": ["Our DFT code projects the states on free atoms' orbitals, made orthogonal by Löwdin's method, and our own script averages over energy, so counts and shares are approximate.", "A shell's centre is the mean energy of the middle 80% of its filled states, over all its element's atoms, and its marks are the means around their 10% and 90% points. Its count includes its share of the bonds, so a formally empty shell has one too.", "Energies are from the Fermi level, and states are counted down to −12 eV, or −17 for La 5d and P 3p. A shell may have gaps between its marks, so its centre is a mean and needn't be a level. Weight in a distant band can pull a mark far out, and the centre too.", "Densities of states are of both spins, and are converged to about 5%, except beside narrow peaks and in dips. Those at the Fermi level are averaged over about 0.1 eV, so beside a steep edge they take in its tail.", "The rest of the states lies in shells that aren't named, such as most elements' outer s, or in no orbital, as between the atoms. Most metals' empty p shells aren't projected on, so their neighbours' counts and shares take in part of that weight.", "The d shell of La is wide enough to take in part of the neighbours' states, so its weight in the filled states and at the Fermi level can be too high.", "The f shell of La is empty in the free atom, so its count is mixed in from other states, and its weight in the filled states and at the Fermi level depends much on the projection.", "The remaining notes are on the crystal's structure and ground state.", "r²SCAN puts the magnetic metals Cr, Fe and Co too low in energy beside many of their compounds, so one that has been made can seem unstable, most of all where that element is among its competing phases.", "r²SCAN can give a metal moments that are too large, or that the real one lacks, and can choose the wrong order."], "caution": "The crystal's structure or ground state is in some doubt; see the notes after the results.", "structure": {"cell": {"a": 4.029, "c": 9.662}, "sites": [["La", "2g", 0, 0.5, 0.2552], ["Co", "1a", 0, 0, 0], ["Co", "1b", 0.5, 0.5, 0], ["Pd", "1c", 0.5, 0.5, 0.5], ["P", "2g", 0, 0.5, 0.6436], ["P", "2g", 0, 0.5, 0.8883]], "relaxed_in": "r²SCAN", "starting_structure": "a calculated one, made by putting other elements into a structure from the Materials Project or the Crystallography Open Database and relaxing it with the learned potential PET-OMat"}, "values": {"filled_shells": {"La 5d": {"electrons_per_atom": 2.2, "centre_eV": null, "lower_mark_eV": null, "upper_mark_eV": -0.6}, "La 4f": {"electrons_per_atom": 0.2, "centre_eV": -1.95, "lower_mark_eV": -5.9, "upper_mark_eV": -0.2}, "Co 3d": {"electrons_per_atom": 7.9, "centre_eV": -2.0, "lower_mark_eV": -4.3, "upper_mark_eV": -0.7}, "Pd 4d": {"electrons_per_atom": 9.2, "centre_eV": -3.37, "lower_mark_eV": -5.0, "upper_mark_eV": -1.3}, "P 3p": {"electrons_per_atom": 3.6, "centre_eV": -3.95, "lower_mark_eV": -7.1, "upper_mark_eV": -1.0}}, "states_at_the_fermi_level_per_eV_per_atom": 0.34, "mean_states_per_eV_per_atom_in_ranges_from_the_fermi_level": {"−1.5 to 0 eV": 0.88, "−0.3 to 0 eV": 0.49, "0 to 0.3 eV": 0.31, "0 to 1.5 eV": 0.36}, "shares_at_the_fermi_level_percent": {"Co 3d": 34, "P 3p": 28, "La 5d": 17, "Pd 4d": 8, "La 4f": 5, "the rest": 8}, "states_at_the_fermi_level_per_eV_per_atom_of_its_element": {"La 5d": 0.25, "La 4f": 0.077, "Co 3d": 0.51, "Pd 4d": 0.25, "P 3p": 0.21}}, "ground_state": {"method": "r²SCAN", "program": "our DFT code", "energy_above_hull_meV_per_atom": 62, "magnetic_order": "antiferromagnetic", "kind_of_order_is_decided_in_this_method": false}, "notes_on_the_results": {"notes": ["Part of La 5d lies far down, among the s bands, which pull its lower mark down to −10.1 eV, and can pull its centre too, which comes out at −3.23 eV, so neither is given as a value.", "Within 1.5 eV of the Fermi level the density of states, per eV and atom and averaged over about 0.1 eV, is highest (1.39) at −1.35 eV. It stays above half of that from −2.53 to −0.68 eV, which reaches beyond those 1.5 eV. Within 1.5 eV of the Fermi level it is lowest (0.12) at +0.75 eV.", "The remaining notes are on the crystal's structure and ground state.", "The magnetic order is undecided, since the lowest states are too close to rank with confidence."]}, "run_times": {"this_property": ["Our DFT code, r²SCAN single point with density of states (18 atoms, 243 k-points, 1,024-point k-mesh for the density of states, spin-polarised): 1.8 min on 16 vCPUs (AMD EPYC)."]}}